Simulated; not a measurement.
{"formula": "RbAcZnTe3", "space_group": "P2_1/m", "property": "relaxed structure and formation energy", "method": {"name": "r²SCAN+rVV10", "program": "dft", "known_error": "On compounds with a large volume per atom in our tests, it missed measured formation enthalpies by 0.06 eV per atom and volumes by 1.7% on average."}, "notes": ["A learned potential took the relaxation's first steps, and DFT finished it. No distortion of lower symmetry was looked for, except any that an order of spins or orbitals brings, so the crystal may be unstable against one.", "The values with spin–orbit coupling rest on a further run, with no atom moved. All the others leave it out.", "The hull is built from a list of measured and predicted phases of these elements, in the same method. Most of those were relaxed by a learned potential and then loosely by DFT, which in a few left the potential's cell as it was.", "A label such as Te1 counts that element's sites, in the structure's order.", "The formation energy is relative to bcc Rb, hcp Zn, fcc Ac and trigonal Te.", "Our list of phases has no other structure of this formula, so none was compared.", "Actinium has no stable isotope, so this crystal is radioactive.", "The gap in r²SCAN+rVV10 is typically 20 to 30% too narrow, by our tests.", "With spin–orbit coupling a gap in r²SCAN+rVV10 is usually too narrow, so it needn't be nearer the real one than the gap without."], "values": {"formation_energy_eV_per_atom": -1.293, "energy_above_hull_meV_per_atom": 60, "cohesive_energy_eV_per_atom": 3.6, "band_gap_eV": 1.6, "gap_is_direct": true, "least_direct_gap_eV": 1.6, "density_g_per_cm3": 5.31, "volume_Å3_per_atom": 39.62, "magnetic_order": "none", "formation_energy_with_spin_orbit_eV_per_atom": -1.286, "band_gap_with_spin_orbit_eV": 1.39, "least_direct_gap_with_spin_orbit_eV": 1.44, "dimensions_of_bonding": 3, "is_polar": false, "nearest_neighbours_Å": {"Zn–Te": 2.61, "Ac–Te": 3.29, "Rb–Te": 3.64}, "neighbours": {"Rb": "7 Te at 3.64 to 3.89 Å", "Zn": "4 Te (1 at 2.61, 1 at 2.71 and 2 at 2.78 Å) [ZnTe₄ tetrahedron, angles 104 to 114°]", "Ac": "6 Te at 3.29 to 3.39 Å [AcTe₆ octahedron, angles 85 to 95°]", "Te1": "1 Zn at 2.61 Å, 2 Ac at 3.32 Å and 3 Rb (2 at 3.71 and 1 at 3.89 Å)", "Te2": "3 Ac (2 at 3.29 and 1 at 3.30 Å) and 2 Rb at 3.64 Å", "Te3": "3 Zn (1 at 2.71 and 2 at 2.78 Å), 1 Ac at 3.39 Å and 2 Rb at 3.79 Å"}, "shortest_distances_of_other_pairs_Å": {"Zn–Zn": 3.39, "Zn–Ac": 3.85}, "lowest_mixture_of_other_formulas": [{"formula": "RbAcTe2", "space_group": "R-3m", "share_of_atoms": 0.667, "formation_energy_eV_per_atom": -1.763, "structure_is_by_analogy": true}, {"formula": "ZnTe", "space_group": "F-43m", "share_of_atoms": 0.333, "formation_energy_eV_per_atom": -0.534, "structure_is_from": "the Materials Project"}], "energy_above_that_mixture_meV_per_atom": 60}, "structure": {"cell": {"a": 10.115, "b": 4.626, "c": 10.494, "beta": 104.46}, "sites": [["Rb", "2e", 0.2035, 0.25, 0.2447], ["Zn", "2e", 0.0799, 0.25, 0.611], ["Ac", "2e", 0.6763, 0.25, 0.1447], ["Te", "2e", 0.0906, 0.25, 0.8622], ["Te", "2e", 0.5446, 0.25, 0.8237], ["Te", "2e", 0.8148, 0.25, 0.4741]], "relaxed_in": "r²SCAN+rVV10", "before_relaxation": {"source": "a calculated one from the Alexandria database", "space_group": "P2_1/m", "cell": {"a": 10.335, "b": 4.662, "c": 10.863, "beta": 105.93}, "sites": [["Rb", "2e", 0.2033, 0.25, 0.2384], ["Zn", "2e", 0.0812, 0.25, 0.6091], ["Ac", "2e", 0.6736, 0.25, 0.1482], ["Te", "2e", 0.0972, 0.25, 0.8562], ["Te", "2e", 0.5466, 0.25, 0.8329], ["Te", "2e", 0.8148, 0.25, 0.4728]]}}, "notes_on_the_results": {"notes": ["Through its 4 Te, Zn shares edges with 2 Zn and 2 Ac, and corners with 2 Zn (Zn–Te–Zn 112°) and 1 Ac. Through its 6 Te, Ac shares edges with 2 Zn and 4 Ac, and a corner with 1 Zn. That count leaves out Rb.", "No moments survive from a start with parallel spins.", "The band gap is direct, at the zone-boundary point k = (0, 0, 0.5). Here k is in the reciprocal axes of the conventional cell."]}, "run_times": {"relaxation_and_ground_state": ["The learned potential PET-MAD, first guess at the structure, which DFT may not use (12 atoms): 14 s on 4 vCPUs (Intel Xeon).", "r²SCAN+rVV10 single point, 2 runs (12 atoms): 78 s (16 k-points) and 2.1 min (24 k-points, spin-polarised) on 4 vCPUs (Intel Xeon).", "r²SCAN+rVV10 relaxation, 2 runs (12 atoms): 78 s (80 k-points, 2 steps) and 4.1 min (24 k-points, 15 steps) on 16 vCPUs (Intel Xeon).", "r²SCAN+rVV10 single point with band energies, 2 runs (12 atoms, 24 k-points): 29 s (bands at 25 k-points) and 39 s (bands at 57 k-points) on 16 vCPUs (Intel Xeon).", "r²SCAN+rVV10 single point with band energies (12 atoms, 24 k-points, bands at 10 k-points): 88 s on 4 vCPUs (Intel Xeon).", "r²SCAN+rVV10+SOC single point with band energies, 2 runs (12 atoms, 16 k-points): 3.1 min (bands at 13 k-points) and 17 min (with a search for the band edges over many further k-points) on 16 vCPUs (Intel Xeon).", "Together these used 7.4 vCPU-hours."]}}